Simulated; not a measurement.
{"formula": "Zr6RuPd", "space_group": "I4/mmm", "property": "plasma frequency and Fermi velocity", "method": {"name": "r²SCAN", "program": "The DFT code and BoltzTraP2 26.3.1", "known_error": "In our tests on 28 metals, its plasma frequencies missed the measured ones by 13% in the median and were mostly too high, most of all in the magnets Fe and FeSn, at 1.7 and 2.6 times the measured."}, "notes": ["BoltzTraP2 interpolated the bands from 739 irreducible k-points. The sums over the Fermi surface are at 300 K, without spin–orbit coupling. The plasma frequency is Drude's, unscreened. All electrons are taken to have one mean free path λ, which isn't calculated. Correlations that make electrons heavier are left out."], "values": {"plasma_frequency_eV": 3.84, "rms_fermi_velocity_1e5_m_per_s": 3.4, "resistivity_times_mean_free_path_1e-16_ohm_m2": 12.2, "lowest_plasma_frequency_eV": 3.43, "highest_plasma_frequency_eV": 4.03, "resistivity_times_mean_free_path_along_best_axis_1e-16_ohm_m2": 11.0, "resistivity_times_mean_free_path_along_worst_axis_1e-16_ohm_m2": 15.8}, "structure": {"cell": {"a": 4.681, "c": 14.931}, "sites": [["Zr", "4e", 0, 0, 0.2485], ["Zr", "8g", 0, 0.5, 0.1095], ["Ru", "2a", 0, 0, 0], ["Pd", "2b", 0, 0, 0.5]], "relaxed_in": "r²SCAN", "starting_structure": "a calculated one from the Alexandria database"}, "ground_state": {"method": "r²SCAN", "program": "dft", "energy_above_hull_meV_per_atom": 45, "magnetic_order": "none"}, "notes_on_the_results": {"notes": ["The plasma frequency is 4.03 eV in the ab plane and 3.43 along c, with a root mean square of 3.84. On their own k-mesh, these sums have 1.00 states per eV and atom at the Fermi level.", "The resistivity times λ is 11.0 × 10⁻¹⁶ Ω m² in the ab plane and 15.8 along c, with a harmonic mean of 12.2."]}, "run_times": {"this_property": ["r²SCAN single point with band energies, 2 runs (8 atoms, 288 k-points): 15 s (bands at 60 k-points) and 17 s (bands at 117 k-points) on 4 vCPUs (AMD EPYC).", "r²SCAN single point with band energies, 5 runs (8 atoms, 288 k-points): from 8 s (bands at 338 k-points) to 16 s (bands at 739 k-points) on 16 vCPUs (AMD EPYC), summing to 62 s.", "BoltzTraP2, band interpolation and Boltzmann transport, 4 runs (8 atoms, 8 bands): from 3 s (60 irreducible k-points) to 7 s (739 irreducible k-points) on 4 vCPUs (AMD EPYC), summing to 19 s.", "Together these used 20 vCPU-minutes."]}}